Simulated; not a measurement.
{"formula": "LuVO4", "space_group": "I4_1/amd", "property": "an insulator's quasiparticle gap, with spin–orbit coupling", "method": {"name": "G₀W₀ with spin–orbit coupling, starting from the crystal as relaxed in r²SCAN", "program": "dft", "run_in": "G₀W₀ with spin–orbit coupling", "as_run": ["G₀W₀ from r²SCAN, by the DFT code, on the structure that r²SCAN relaxed in the DFT code, with the screening's full dependence on frequency and without phonons. Each band edge is then moved as spin–orbit coupling moves it in r²SCAN. G₀W₀'s gap includes the effect of the self-energy's off-diagonal terms."], "by_quantity": ["band gap, least direct gap: G₀W₀ from r²SCAN, plus r²SCAN's shift by spin–orbit coupling"], "in_general": "One step of many-body perturbation theory corrects the band edges, usually r²SCAN's. With elements beyond Ni, each then moves as spin–orbit coupling moves it in r²SCAN. Excitons and phonons are left out. On 23 heavy-atom crystals it missed measured gaps by 0.2 eV on average and 0.9 at worst, mostly too wide. Beyond those, CsF's was 0.8 too narrow. Those tests extrapolated the basis, where this calculation takes the DFT code's correction for it, and their errors needn't hold where compact d or f levels form a band edge. None of these tests had the self-energy's off-diagonal terms. The DFT code calculates the quasiparticle levels, and r²SCAN's with and without the coupling. Our own scripts extrapolate the first in k-points, apply the DFT code's correction for the incomplete basis and the effect of its off-diagonal terms, interpolate them onto the crystal's denser bands, and add the coupling's effect.", "caveats": ["No parameter was fitted to measurement, but r²SCAN is G₀W₀'s usual start here because it came nearest to measured gaps in tests, which may have included this crystal."]}, "caution": "Some of these results are doubtful; see the notes after them.", "structure": {"origin_choice": 2, "cell": {"a": 7.016, "c": 6.215}, "sites": [["Lu", "4a", 0, 0.75, 0.125], ["V", "4b", 0, 0.25, 0.375], ["O", "16h", 0, 0.0631, 0.1996]], "relaxed_in": "r²SCAN", "starting_structure": "a measured one from the Crystallography Open Database"}, "values": {"band_gap_by_G₀W₀_plus_r²SCAN's_shift_by_spin–orbit_coupling_in_eV": 4.9, "least_direct_gap_by_G₀W₀_plus_r²SCAN's_shift_by_spin–orbit_coupling_in_eV": 4.9, "excess_of_the_least_direct_gap_over_the_band_gap_by_G₀W₀_plus_r²SCAN's_shift_by_spin–orbit_coupling_in_eV": 0}, "notes_on_the_results": {"notes": ["G₀W₀ from r²SCAN, by the DFT code, on the structure that r²SCAN relaxed in the DFT code, with the screening's full dependence on frequency and without phonons. Each band edge is then moved as spin–orbit coupling moves it in r²SCAN. G₀W₀'s gap includes the effect of the self-energy's off-diagonal terms.", "Band gap in G₀W₀, with spin–orbit coupling: 4.90 eV, direct, at Γ. Other k-points, in another valley or along a flat band, lie so near an edge in energy that whether the gap is direct is too close to tell. Without the coupling the band gap is 4.90 eV. The steps and the error that follow are of that gap.", "In r²SCAN, G₀W₀'s two edge states lie 3.32 eV apart. With bare exact exchange in place of r²SCAN's exchange and correlation they would lie 15.3 eV apart, so screening and the bands' mixing together take back 10.4 eV. The quasiparticles' weights Z are 0.75 at the top and 0.76 at the bottom.", "Convergence: 64 k-points, with the screening and the empty bands cut off at 100 eV, give an unconverged 5.16 eV between the two states that form the edges once the basis is corrected, but before the bands mix. Extrapolating the mesh, from 32 and 64 points, changes that by 0.00 eV. The DFT code's own correction for the incomplete basis, taken from two further runs on that finer mesh, one without it and one with it and with the program's own choice of bands and screening cutoff, changes it by −0.24 eV. The self-energy's off-diagonal terms, which let the bands mix, are from one more run on that mesh, and change the gap by −0.01 eV. The numerical error is about ±0.25 eV, mostly from the basis. That error's share from the basis isn't measured for this crystal, but is taken as 40% of the correction, and at least 0.25 eV. That of the mixing isn't estimated, and is left out.", "Where r²SCAN mixes Lu's filled 4f levels into the valence top, the off-diagonal terms can undo part of that and raise the top, though no second code has checked by how much. The weights Z, the gaps between the same states and any remark on the bands' order are for the states before they mix. The compact d and f levels of Lu and V converge very slowly with the basis in GW, so where they form a band edge, the gap rests on the DFT code's correction for that basis, and may be off by a few tenths of an eV. But its accuracy isn't established for Lu and V, where the error may be larger. Lu's filled 4f level can mix into an oxide's valence top.", "The self-energy's off-diagonal terms, which G₀W₀ usually leaves out, are included here. They change its band gap by −0.01 eV, and that figure may be off by an amount that isn't measured for this crystal."], "on_the_method": {"caveats": ["Where r²SCAN mixes Lu's filled 4f levels into the valence top, the off-diagonal terms can undo part of that and raise the top, though no second code has checked by how much. The weights Z, the gaps between the same states and any remark on the bands' order are for the states before they mix. The compact d and f levels of Lu and V converge very slowly with the basis in GW, so where they form a band edge, the gap rests on the DFT code's correction for that basis, and may be off by a few tenths of an eV. But its accuracy isn't established for Lu and V, where the error may be larger.", "The self-energy's off-diagonal terms, which G₀W₀ usually leaves out, are included here. They change its band gap by −0.01 eV, and that figure may be off by an amount that isn't measured for this crystal.", "The numerical error is about ±0.25 eV, mostly from the basis. That error's share from the basis isn't measured for this crystal, but is taken as 40% of the correction, and at least 0.25 eV. That of the mixing isn't estimated, and is left out."], "uncertainty_of_the_calculation": {"band gap": "0.25 eV"}}}, "run_times": {"this_calculation": ["G₀W₀@r²SCAN quasiparticle energies with their ground state (12 atoms, 32 k-points, 409 bands, 100 eV screening cutoff): 1.9 min on 4 vCPUs (Intel Xeon).", "G₀W₀@r²SCAN quasiparticle energies with their ground state (12 atoms, 4×4×4 k-mesh, 409 bands, 100 eV screening cutoff): 18 s on 16 vCPUs (AMD EPYC).", "G₀W₀@r²SCAN quasiparticle energies without the basis correction, with their ground state (12 atoms, 4×4×4 k-mesh, 409 bands, 100 eV screening cutoff): 60 s on 4 vCPUs (Intel Xeon).", "G₀W₀@r²SCAN quasiparticle energies with the basis correction, with their ground state (12 atoms, 4×4×4 k-mesh, 315 bands, 100 eV screening cutoff): 69 s on 4 vCPUs (Intel Xeon).", "G₀W₀@r²SCAN quasiparticle energies with the basis correction and off-diagonal terms, with their ground state (12 atoms, 4×4×4 k-mesh, 315 bands, 100 eV screening cutoff): 87 s on 4 vCPUs (Intel Xeon).", "r²SCAN single point with band energies (12 atoms, 4×4×4 k-mesh, bands at 10 k-points): 5 s on 4 vCPUs (Intel Xeon 6975P-C).", "r²SCAN+SOC single point with band energies (12 atoms, 4×4×4 k-mesh, with a search for the band edges over many further k-points): 3 s on one H100 GPU.", "Together these used 27 vCPU-minutes and 3 s of an H100."]}}